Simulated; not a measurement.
{"formula": "Na2S2O7", "space_group": "P-1", "property": "effective masses", "method": {"name": "r²SCAN without spin–orbit coupling or phonons, as the bare bands' conductivity masses, averaged over each edge's carriers at 300 K", "program": "The DFT code and BoltzTraP2 26.3.1", "known_error": "We have no test on bands as narrow as its holes', whose masses depend strongly on the functional, and whose real carriers often hop as small polarons, while in our tests the electrons' masses of 12 semiconductors were 8% off HSE06's."}, "notes": ["A carrier's mass is the harmonic mean over directions.", "The distance to the next band is the least at one k-point, among the states within 0.1 eV of the edge.", "A density-of-states mass gives the effective density of states at 300 K, and can lie under the conductivity mass where a band isn't parabolic.", "Coordinates of k are in the reciprocal axes of the conventional cell.", "The remaining notes are on the crystal's structure and ground state.", "The gap in r²SCAN is typically 20 to 30% too narrow, by our tests."], "values": {"electron_mass_mₑ": 0.58, "electron_masses_by_direction_mₑ": {"at 22° from [01−1]": 0.5, "at 11° from a": 0.61, "at 18° from [1−1−1]": 0.65}, "electron_density_of_states_mass_mₑ": 0.58, "effective_density_of_conduction_states_at_300_K_per_cm3": 1.1e+19, "conduction_bottom_at": "Γ", "distance_to_the_next_conduction_band_eV": 1.2, "hole_mass_mₑ": 9.9, "hole_masses_by_direction_mₑ": {"at 14° from [011]": 7.4, "at 16° from [10−1]": 11, "at 21° from [1−10]": 13}, "hole_density_of_states_mass_mₑ": 7.7, "effective_density_of_valence_states_at_300_K_per_cm3": 5.4e+20, "valence_top_at": "zone-boundary point k = (0.5, 0.5, 0)", "distance_to_the_next_valence_band_eV": 0.03}, "structure": {"cell": {"a": 6.751, "b": 6.818, "c": 6.861, "alpha": 83.57, "beta": 62.97, "gamma": 83.66}, "sites": [["Na", "2i", 0.1184, 0.1655, 0.255], ["Na", "2i", 0.2712, 0.3616, 0.6749], ["S", "2i", 0.2336, 0.6596, 0.2501], ["S", "2i", 0.3581, 0.8587, 0.8134], ["O", "2i", 0.0845, 0.8291, 0.35], ["O", "2i", 0.1161, 0.5101, 0.2172], ["O", "2i", 0.2061, 0.74, 0.7912], ["O", "2i", 0.2645, 0.0526, 0.8917], ["O", "2i", 0.3777, 0.5842, 0.3492], ["O", "2i", 0.4159, 0.739, 0.0096], ["O", "2i", 0.4183, 0.1437, 0.3639]], "relaxed_in": "r²SCAN", "starting_structure": "a measured one from the Crystallography Open Database"}, "ground_state": {"method": "r²SCAN", "program": "dft", "energy_above_hull_meV_per_atom": 0, "magnetic_order": "none"}, "run_times": {"this_property": ["r²SCAN single point with band energies, 5 runs (22 atoms, 36 k-points): from 12 s (bands at 92 k-points) to 22 s (bands at 303 k-points) on 16 vCPUs (AMD EPYC), summing to 90 s.", "BoltzTraP2, band interpolation and Boltzmann transport (22 atoms, 5 bands, 617 irreducible k-points): 7 s on 4 vCPUs (AMD EPYC).", "Together these used 24 vCPU-minutes."]}}